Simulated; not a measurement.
{"material": "amorphous As₂₁Se₇₉", "family": "selector and phase-change alloys", "design": {"base": "Se", "second": "As", "second_percent": 21, "third": null, "third_percent": 0, "fourth": null, "fourth_percent": 0}, "nominal_atomic_percent": {"As": 21.0, "Se": 79.0}, "method": "One cell of this glass, which learned potentials quenched from the melt and DFT then relaxed. One cell's values scatter about the glass's. The melts were cooled under a load, which was chosen to bring six trial glasses near their measured densities. So fast a quench leaves more disorder than a real glass has, and the composition may really crystallise or unmix. The cells were relaxed in r²SCAN+rVV10 at one k-point, without spin, first by VASP and then more tightly by our DFT code, which moved this cell's atoms by up to 0.16 Å. The density, the neighbours, the spectrum and HSE06's levels are our DFT code's, of the cells as it left them. The moduli, the formation energy and any dielectric constant are VASP's, of the cells as VASP had left them. A cell counts as relaxed if no force is over 0.15 eV/Å. A learned potential proposes how the ions follow a strain or a field, and directions in which it slides are pinned. That can leave one cell's modulus a fifth too high. The moduli are Voigt's averages, an upper bound. Neighbours are counted within 0.4 Å of the sum of their covalent radii but not across four-membered rings, and their means are over the atoms. The mean bond length averages each kind of bond's median. The formation energy is from the elements' crystals and molecules, whose runs had their own cutoff and k-meshes, with no correction. The electrons' responses are plain r²SCAN's. The spectrum is our DFT code's, of independent electrons on a 2×2×2 mesh, with the empty bands raised by HSE06's shift. Tauc's line is fitted where α is 100,000 to 400,000 per cm. The index is at 1550 nm, from that spectrum alone. The index leaves out the defects' absorption, below the Tauc gap or under 0.25 eV in r²SCAN. From that cut up to the foot of the range of Tauc's fit, or to 0.2 eV above the cut if that is higher, ε₂ is capped by a curve of Tauc's form, (1 − cut/E)², which is scaled to meet the spectrum there, so that ε₂ falls to zero with no step. That shape is a choice. The cut, and the share of ε₂ that the cap keeps, are the whole glass's. A nearly gapless cell's index can be a fifth from the others'. In plain r²SCAN this cell's gap is 0.30 eV at Γ, but 0.12 eV on the spectrum's mesh, so a gap at Γ overstates its band gap.", "check_against_measurements": {"summary": "Against measurements on chalcogenide films and glasses, this method's mean error, and its root-mean-square error in a change, were: density 3% low and 4% (32 cases, and 1 with no value); Young's modulus 14% low and 20% (32 cases); index 7% high and 11% (18 cases); dielectric constant κ 4% high and 24% (8 cases, and 2 with no value); Tauc gap 22% low and 29% (27 cases). Over amorphous materials of all sorts, they were 1% high and 2% for 50 bond lengths, and 1% high and 13% for 53 coordination numbers. Between like materials the Tauc gap did no better than predicting no change. There were too few cases to judge dielectric constant κ. No formation energy or thermal conductivity was compared. The check didn't have the cap on the spectrum, or our DFT code's relaxation, spectra and levels, so the errors with those are untested.", "properties": {"density": {"bar": "met", "least_change_taken_as_resolved": "10%"}, "Young's modulus": {"bar": "missed, with an error in a change of 20%, against a bar of 13% and 44% for predicting no change", "least_change_taken_as_resolved": "22%"}, "refractive index": {"bar": "missed, with an error in a change of 11%, against a bar of 3.5% and 22% for predicting no change", "least_change_taken_as_resolved": "13%"}, "mean bond length": {"bar": "missed, with an error in a change of 2.7% among films, against a bar of 2% and 22% for predicting no change", "least_change_taken_as_resolved": "4%"}, "mean coordination number": {"bar": "missed, with an error in a change of 13% (15% among films), against a bar of 10% and 69% for predicting no change", "least_change_taken_as_resolved": "17%"}}, "failed": {"Tauc gap, between like materials": "an error in a change of 29%, against a bar of 9% and 24% for predicting no change"}}, "atoms_in_the_cell": {"As": 22, "Se": 81}, "density_g_per_cm3": 4.246, "youngs_modulus_gpa": null, "mean_coordination": 2.214, "mean_bond_length_angstrom": 2.395, "formation_energy_ev_per_atom": 0.031, "refractive_index": 2.701, "tauc_gap_ev": 1.455, "bulk_modulus_gpa": null, "shear_modulus_gpa": null, "hse06_gap_between_levels_at_gamma_ev": 0.417, "failures": ["It gave no response to a field. As VASP had left it, its gap in r²SCAN is under 0.25 eV, which is too narrow for a finite field."], "structure_from_the_learned_potential": {"cubic_cell_side_angstrom": 14.608, "positions_angstrom": {"As": [[7.272, 8.507, 7.886], [5.663, 5.86, 4.947], [7.427, 11.324, 0.123], [8.745, 7.824, 1.492], [12.584, 5.113, 9.333], [2.683, 9.385, 13.878], [3.572, 3.245, 9.279], [2.191, 0.082, 12.46], [13.037, 12.632, 10.58], [0.979, 10.429, 10.989], [11.458, 0.276, 3.311], [5.741, 2.809, 12.846], [4.791, 11.804, 2.445], [8.021, 3.36, 6.037], [10.588, 2.467, 8.043], [0.966, 9.155, 4.992], [4.383, 5.804, 14.188], [4.722, 0.108, 0.257], [0.211, 0.141, 4.273], [6.39, 5.408, 8.661], [11.833, 10.03, 12.436], [4.261, 9.751, 6.453]], "Se": [[7.356, 2.607, 3.857], [10.647, 5.464, 0.021], [8.028, 13.523, 2.673], [8.172, 2.405, 12.755], [0.561, 8.11, 13.521], [12.675, 6.552, 0.396], [1.971, 12.449, 6.025], [7.113, 0.013, 6.667], [7.268, 10.567, 9.079], [1.182, 2.345, 12.02], [4.502, 8.002, 13.211], [1.417, 5.593, 1.792], [2.114, 4.254, 5.214], [1.542, 1.403, 7.312], [2.423, 11.406, 2.226], [9.944, 11.939, 5.98], [8.251, 0.191, 12.009], [4.566, 5.694, 7.1], [12.809, 7.37, 6.595], [11.914, 6.635, 4.556], [5.184, 6.568, 10.448], [14.325, 10.836, 0.311], [3.063, 0.902, 9.078], [7.661, 12.451, 5.831], [6.458, 9.115, 5.666], [5.201, 6.247, 1.843], [14.42, 4.851, 0.357], [11.056, 12.23, 11.87], [6.448, 5.176, 13.135], [9.632, 8.528, 7.372], [12.915, 3.132, 8.077], [13.736, 2.119, 4.938], [8.261, 8.791, 12.424], [6.294, 14.262, 8.803], [9.337, 5.541, 2.001], [0.527, 7.187, 6.289], [7.615, 11.06, 12.344], [7.99, 5.726, 5.411], [3.011, 3.685, 11.633], [4.267, 8.336, 9.102], [6.361, 8.257, 1.855], [11.559, 8.645, 3.416], [0.508, 3.787, 3.56], [8.081, 13.652, 0.321], [1.267, 10.463, 7.006], [4.761, 14.195, 2.729], [2.019, 12.195, 10.014], [10.688, 9.923, 14.582], [3.12, 2.196, 5.698], [11.612, 13.579, 8.85], [10.619, 1.648, 1.456], [13.644, 13.192, 5.782], [12.549, 4.368, 11.685], [9.251, 8.976, 3.545], [12.533, 2.086, 0.206], [0.454, 11.916, 12.926], [10.282, 10.702, 7.98], [2.334, 0.12, 0.272], [1.139, 6.252, 12.285], [5.005, 10.355, 9.941], [10.242, 12.79, 2.978], [5.046, 11.621, 0.021], [4.457, 0.237, 11.914], [0.451, 5.078, 9.044], [8.486, 0.048, 9.715], [13.392, 10.394, 9.78], [5.235, 2.491, 0.581], [5.963, 3.17, 9.494], [9.669, 4.296, 9.122], [5.231, 3.556, 4.033], [12.178, 11.54, 0.878], [12.444, 0.918, 12.793], [10.254, 8.678, 11.207], [13.338, 14.603, 7.674], [1.112, 7.056, 10.024], [2.687, 9.147, 1.684], [13.489, 14.06, 2.361], [4.354, 12.031, 5.696], [10.301, 2.973, 5.617], [3.246, 8.436, 4.709], [11.21, 2.47, 11.473]]}}, "structure_relaxed_by_dft": {"cubic_cell_side_angstrom": 14.654, "positions_angstrom": {"As": [[7.095, 8.565, 7.858], [5.739, 5.785, 4.931], [7.457, 11.052, 14.377], [8.714, 7.865, 1.536], [11.76, 4.836, 9.645], [3.695, 9.938, 13.79], [3.48, 3.28, 9.428], [1.959, 0.419, 12.791], [13.291, 12.806, 10.521], [1.144, 10.473, 11.165], [11.513, 0.038, 3.304], [5.599, 2.817, 13.027], [4.744, 12.107, 2.962], [8.233, 3.279, 5.859], [10.739, 2.186, 7.758], [0.896, 9.127, 5.011], [4.616, 6.194, 14.179], [4.476, 0.258, 0.6], [0.285, 0.265, 4.042], [6.187, 5.529, 8.728], [12.117, 10.211, 12.455], [4.31, 9.718, 6.305]], "Se": [[7.586, 2.678, 3.653], [9.983, 5.202, 14.634], [8.159, 13.315, 2.418], [7.933, 2.047, 12.775], [0.605, 8.183, 13.609], [11.848, 6.541, 14.553], [1.824, 12.553, 5.825], [7.564, 14.472, 6.196], [6.566, 10.779, 8.606], [1.085, 2.726, 12.345], [5.415, 8.271, 13.338], [0.385, 7.148, 1.126], [2.367, 4.064, 5.37], [1.719, 1.225, 7.496], [2.554, 11.605, 2.142], [10.151, 11.632, 6.041], [7.61, 14.585, 11.802], [4.513, 5.693, 7.036], [12.788, 7.469, 6.67], [11.971, 6.684, 4.618], [4.669, 6.465, 10.388], [14.541, 10.769, 0.334], [3.03, 0.925, 9.52], [7.869, 12.143, 5.772], [6.464, 8.933, 5.535], [5.193, 6.454, 1.912], [13.748, 5.275, 0.705], [11.303, 12.413, 11.829], [6.563, 5.124, 13.325], [9.508, 8.443, 7.631], [12.906, 3.136, 8.408], [13.845, 2.342, 4.546], [8.698, 8.672, 12.038], [6.459, 0.015, 8.205], [9.078, 5.594, 2.155], [0.48, 7.26, 6.476], [7.982, 10.927, 12.015], [8.028, 5.698, 5.547], [3.013, 3.875, 11.794], [3.748, 8.479, 9.609], [6.371, 8.427, 2.076], [11.744, 8.631, 3.318], [0.981, 3.503, 3.548], [8.197, 13.348, 0.07], [1.283, 10.567, 6.906], [4.565, 14.503, 3.075], [2.318, 12.128, 10.17], [10.796, 9.96, 14.462], [3.331, 1.989, 5.956], [11.819, 13.579, 8.761], [10.568, 1.436, 1.526], [13.935, 13.388, 5.716], [11.921, 4.1, 11.936], [9.453, 9.101, 3.487], [12.51, 2.303, 0.595], [0.681, 11.974, 13.1], [10.257, 10.596, 8.152], [2.067, 0.407, 0.561], [1.147, 6.178, 12.417], [5.367, 9.977, 10.48], [10.328, 12.59, 2.924], [5.172, 11.82, 14.103], [4.229, 0.389, 12.245], [0.523, 4.911, 9.112], [8.415, 14.569, 9.631], [13.669, 10.521, 9.86], [5.186, 2.576, 0.75], [5.885, 3.336, 9.715], [9.608, 3.789, 9.137], [5.425, 3.409, 4.157], [12.342, 11.413, 0.914], [12.988, 0.989, 13.352], [10.801, 8.79, 11.013], [13.424, 0.152, 7.599], [0.696, 6.882, 10.207], [3.15, 9.438, 1.502], [13.58, 13.994, 2.284], [4.432, 12.057, 5.472], [10.592, 3.203, 5.542], [3.19, 8.44, 4.603], [11.397, 1.798, 11.831]]}}, "structure_as_vasp_had_left_it": {"cubic_cell_side_angstrom": 14.655, "positions_angstrom": {"As": [[7.076, 8.586, 7.856], [5.757, 5.764, 4.902], [7.438, 11.05, 14.423], [8.684, 7.837, 1.548], [11.797, 4.909, 9.602], [3.638, 9.931, 13.856], [3.546, 3.294, 9.387], [2.036, 0.361, 12.689], [13.258, 12.782, 10.566], [1.107, 10.461, 11.198], [11.538, 0.025, 3.281], [5.645, 2.83, 13.0], [4.713, 12.072, 2.898], [8.271, 3.28, 5.862], [10.796, 2.21, 7.76], [0.845, 9.186, 5.091], [4.58, 6.176, 14.159], [4.53, 0.248, 0.522], [0.277, 0.254, 4.102], [6.224, 5.541, 8.695], [12.064, 10.168, 12.463], [4.271, 9.721, 6.344]], "Se": [[7.63, 2.642, 3.665], [10.013, 5.21, 14.649], [8.155, 13.325, 2.462], [8.007, 2.116, 12.787], [0.65, 8.136, 13.612], [11.877, 6.552, 14.619], [1.916, 12.569, 5.823], [7.487, 14.515, 6.269], [6.531, 10.8, 8.61], [1.14, 2.681, 12.283], [5.347, 8.274, 13.328], [0.436, 7.084, 1.125], [2.397, 4.077, 5.259], [1.689, 1.346, 7.464], [2.494, 11.567, 2.174], [10.126, 11.703, 6.066], [7.755, 14.628, 11.858], [4.536, 5.669, 7.01], [12.724, 7.486, 6.725], [11.92, 6.691, 4.67], [4.694, 6.463, 10.36], [14.494, 10.691, 0.355], [3.048, 0.943, 9.426], [7.845, 12.206, 5.786], [6.417, 8.953, 5.535], [5.129, 6.444, 1.899], [13.773, 5.234, 0.697], [11.261, 12.377, 11.862], [6.562, 5.156, 13.323], [9.486, 8.498, 7.609], [12.953, 3.186, 8.4], [13.855, 2.379, 4.48], [8.609, 8.689, 12.04], [6.452, 14.621, 8.324], [9.077, 5.567, 2.167], [0.418, 7.308, 6.539], [7.904, 10.95, 12.047], [8.049, 5.701, 5.512], [3.068, 3.843, 11.764], [3.729, 8.456, 9.578], [6.334, 8.401, 2.074], [11.692, 8.64, 3.368], [1.012, 3.47, 3.448], [8.182, 13.346, 0.112], [1.306, 10.64, 6.967], [4.586, 14.47, 3.003], [2.263, 12.157, 10.247], [10.738, 9.92, 14.478], [3.342, 2.021, 5.908], [11.817, 13.622, 8.812], [10.645, 1.389, 1.444], [13.849, 13.441, 5.748], [11.945, 4.184, 11.905], [9.397, 9.092, 3.505], [12.608, 2.231, 0.536], [0.627, 11.933, 13.146], [10.216, 10.648, 8.169], [2.12, 0.325, 0.461], [1.2, 6.141, 12.416], [5.302, 9.993, 10.463], [10.328, 12.582, 2.944], [5.13, 11.805, 14.222], [4.315, 0.381, 12.169], [0.609, 4.882, 9.1], [8.473, 14.595, 9.657], [13.634, 10.499, 9.881], [5.193, 2.581, 0.715], [5.956, 3.348, 9.692], [9.653, 3.858, 9.085], [5.462, 3.384, 4.118], [12.302, 11.349, 0.938], [13.032, 0.999, 13.223], [10.712, 8.78, 11.016], [13.482, 0.161, 7.686], [0.697, 6.85, 10.212], [3.106, 9.394, 1.564], [13.615, 13.925, 2.328], [4.41, 12.063, 5.467], [10.626, 3.183, 5.519], [3.124, 8.435, 4.67], [11.401, 1.892, 11.795]]}}, "notes_on_the_results": {"why_null": "Values of youngs_modulus_gpa, bulk_modulus_gpa and shear_modulus_gpa that aren't known to be sound are left out."}, "run_times": ["melt and quench on a learned NEP in LAMMPS, and an anneal on PET-MAD-S 1.6, 6 runs (97 to 104 atoms): 1,026 to 1,146 s each on 4 vCPUs (AMD EPYC).", "r²SCAN+rVV10 relaxation in our DFT code, 6 runs (97 to 104 atoms): 126 to 339 s each on 8 vCPUs (AMD EPYC).", "r²SCAN optical spectrum and HSE06 levels in our DFT code, 6 runs (97 to 104 atoms): 139 to 216 s each on 16 vCPUs (AMD EPYC)."]}